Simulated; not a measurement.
{"formula": "CsPaTeO6", "space_group": "Imma", "property": "electric field gradients and quadrupole couplings", "method": {"name": "r²SCAN", "program": "dft", "known_error": "In our tests on 74 crystals, 83 quadrupole couplings of various elements lay typically 10% from the measured ones, and within 25% four times in five, though small ones can be far off."}, "notes": ["The gradients are for atoms at rest. Vzz is the tensor's principal value of largest size. A coupling is the size of eQVzz/h, for the isotope's tabulated quadrupole moment Q (Stone, IAEA, INDC(NDS)-0833, 2021). A site's number counts its element's sites in the structure's order. The gradients are calculated with harder PAW data than usual, which can change the gradients at elements other than Pa by about a tenth.", "Spin–orbit coupling is left out, which can move the gradients at and beside Pa and Te. In our tests it moved some heavy elements' by next to nothing, and Bi's in Bi₂Se₃ by over half.", "The remaining notes are on the crystal's structure and ground state.", "Few compounds of Pa have been made, so a missing competing phase is likelier than usual.", "Where empty 5f levels set the gap, that in r²SCAN can be far narrower than a hybrid functional's, and we haven't tested it against measurement.", "With spin–orbit coupling a gap in r²SCAN is usually too narrow, so it needn't be nearer the real one than the gap without."], "caution": "Some of these results are doubtful; see the notes after them.", "values": {"sites": {"Cs": {"Vzz_1e21_V_per_m2": 1.99, "asymmetry": 0.05, "isotope": "133Cs", "quadrupole_coupling_size_MHz": 0.165, "highest_NQR_line_MHz": 0.035}, "Pa": {"Vzz_1e21_V_per_m2": 28.9, "asymmetry": 0.9, "Vzz_axis": "along a"}, "Te": {"Vzz_1e21_V_per_m2": 12.0, "asymmetry": 0.13}, "O1": {"Vzz_1e21_V_per_m2": 14.3, "asymmetry": 0.53, "isotope": "17O", "quadrupole_coupling_size_MHz": 8.85, "highest_NQR_line_MHz": 2.53}, "O2": {"Vzz_1e21_V_per_m2": 0.34, "asymmetry": 0.03, "isotope": "17O", "quadrupole_coupling_size_MHz": 0.213, "highest_NQR_line_MHz": 0.064}, "O3": {"Vzz_1e21_V_per_m2": 11.3, "asymmetry": 0.1, "isotope": "17O", "quadrupole_coupling_size_MHz": 6.99, "highest_NQR_line_MHz": 2.09}}}, "structure": {"cell": {"a": 7.39, "b": 7.933, "c": 10.935}, "sites": [["Cs", "4e", 0, 0.25, 0.6149], ["Pa", "4a", 0, 0, 0], ["Te", "4c", 0.25, 0.25, 0.25], ["O", "4e", 0, 0.25, 0.3083], ["O", "4e", 0, 0.25, 0.9269], ["O", "16j", 0.2044, 0.0789, 0.1312]], "relaxed_in": "r²SCAN", "starting_structure": "a calculated one from the Alexandria database"}, "ground_state": {"method": "r²SCAN", "program": "dft", "energy_above_hull_meV_per_atom": 0, "magnetic_order": "none"}, "notes_on_the_results": {"notes": ["Where the asymmetry is near 1, Vzz's sign and axis say little."]}, "run_times": {"this_property": ["r²SCAN single point with electric field gradients (18 atoms, 5×5×5 k-mesh, 800 eV cutoff): 2.0 min on 4 vCPUs (Intel Xeon)."]}}